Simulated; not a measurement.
{"formula": "RbBiZnS3", "space_group": "P2_1/m", "property": "Bader charges", "method": {"name": "r²SCAN+rVV10, with Bader's analysis of the density", "program": "our DFT code", "known_error": "In our tests on over 100 crystals, our DFT code's and VASP's mean charges of an element differed by 0.01 e in the median, and by about 0.3 e at most, in perchlorates, where our DFT code's match a calculation with all the electrons."}, "notes": ["Sites are numbered by element in the order of the structure's list, and are given only where an element's atoms differ by 0.05 e or more.", "A Bader charge is not an oxidation state: in a salt it's usually smaller, and in an alloy it also counts how the atoms share the space.", "Our own script averages the atoms' charges, and gives any maximum of the density on a bond between two like atoms of a non-metal or metalloid to those atoms.", "The values leave out spin–orbit coupling.", "The remaining notes are on the crystal's structure and ground state.", "Without spin–orbit coupling, the gap in r²SCAN+rVV10 of a compound of Pb, Bi or Po can be far wider than the real one, as it is in PbTe and Bi₂Te₃.", "With spin–orbit coupling a gap in r²SCAN+rVV10 is usually too narrow, so it needn't be nearer the real one than the gap without."], "values": {"mean_charges_e": {"Rb": 0.83, "Bi": 1.37, "Zn": 0.9, "S": -1.04}, "charges_of_unlike_sites_e": {"S1": -1.03, "S2": -1.0, "S3": -1.08}, "mean_basin_volumes_Å3": {"Rb": 27.4, "Bi": 22.4, "Zn": 13.1, "S": 31.8}}, "structure": {"cell": {"a": 9.222, "b": 4.018, "c": 9.409, "beta": 105.1}, "sites": [["Rb", "2e", 0.1822, 0.25, 0.2271], ["Bi", "2e", 0.6572, 0.25, 0.1397], ["Zn", "2e", 0.0871, 0.25, 0.6056], ["S", "2e", 0.1316, 0.25, 0.8596], ["S", "2e", 0.5624, 0.25, 0.8531], ["S", "2e", 0.8244, 0.25, 0.4817]], "relaxed_in": "r²SCAN+rVV10", "starting_structure": "a calculated one from the Alexandria database"}, "ground_state": {"method": "r²SCAN+rVV10", "program": "our DFT code", "energy_above_hull_meV_per_atom": 37, "magnetic_order": "none"}, "notes_on_the_results": {"notes": ["The basins leave out 6% of the cell, where the density is under 0.001 electrons per bohr³."]}, "run_times": {"this_property": ["Our DFT code, r²SCAN+rVV10 single point with Bader charges (12 atoms, 120 k-points): 16 s on 16 vCPUs (Intel Xeon)."]}}